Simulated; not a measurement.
{"formula": "BaV8O21", "space_group": "P-1", "property": "spin–orbit splittings at the band edges", "method": {"name": "r²SCAN with spin–orbit coupling", "program": "dft", "known_error": "In our tests on 11 semiconductors with no atom heavier than tellurium, r²SCAN's split-off energies were typically 5% under the measured ones (in Carrier and Wei, arXiv:cond-mat/0403409), while its gaps are usually too narrow, and its spin splittings have had only one test against measurement (Sakano et al., arXiv:1205.3005)."}, "notes": ["The bands, and so the gap, were made self-consistent with spin–orbit coupling, with no atom moved.", "The crystal has an inversion, which with time reversal keeps every level twofold, so no band's spins are split.", "But for a few atoms, the crystal's cell is nearly 2 copies of a smaller one. The smaller cell's bands and phonon branches are folded into this one's zone, so a gap may be direct, or a state or mode lie at Γ, only by that folding.", "Coordinates of k are in the reciprocal axes of the conventional cell.", "The remaining notes are on the crystal's structure and ground state.", "The gap in r²SCAN is typically 20 to 30% too narrow, by our tests."], "values": {"r²SCAN_gap_without_the_coupling_eV": 1.39, "r²SCAN_gap_with_the_coupling_eV": 1.39, "valence_top_at": "Γ", "conduction_bottom_at": "zone-boundary point k = (0, 0.5, 0)", "valence_spin_splitting_meV": 0, "valence_spin_splitting_coefficient_α_eV_Å": 0, "conduction_spin_splitting_meV": 0, "conduction_spin_splitting_coefficient_α_eV_Å": 0}, "structure": {"cell": {"a": 7.108, "b": 7.745, "c": 14.863, "alpha": 89.04, "beta": 89.86, "gamma": 76.87}, "sites": [["Ba", "2i", 0.2364, 0.053, 0.689], ["V", "2i", 0.0445, 0.8197, 0.9249], ["V", "2i", 0.083, 0.6637, 0.5214], ["V", "2i", 0.0712, 0.6195, 0.7293], ["V", "2i", 0.1568, 0.3772, 0.9275], ["V", "2i", 0.3426, 0.625, 0.0725], ["V", "2i", 0.4306, 0.3813, 0.269], ["V", "2i", 0.4117, 0.3397, 0.4762], ["V", "2i", 0.4553, 0.1803, 0.0753], ["O", "1a", 0, 0, 0], ["O", "1d", 0.5, 0, 0], ["O", "2i", 0.0249, 0.9098, 0.8264], ["O", "2i", 0.0319, 0.8154, 0.4455], ["O", "2i", 0.0639, 0.7698, 0.6242], ["O", "2i", 0.0959, 0.6111, 0.0335], ["O", "2i", 0.1071, 0.5716, 0.8587], ["O", "2i", 0.1423, 0.4236, 0.4667], ["O", "2i", 0.1325, 0.4251, 0.6878], ["O", "2i", 0.1727, 0.3335, 0.2611], ["O", "2i", 0.1913, 0.2344, 0.0492], ["O", "2i", 0.1931, 0.2236, 0.8555], ["O", "2i", 0.303, 0.7777, 0.1427], ["O", "2i", 0.3086, 0.765, 0.9514], ["O", "2i", 0.321, 0.6861, 0.7428], ["O", "2i", 0.3526, 0.5862, 0.523], ["O", "2i", 0.3907, 0.5706, 0.3123], ["O", "2i", 0.3927, 0.4274, 0.1408], ["O", "2i", 0.4026, 0.3872, 0.9652], ["O", "2i", 0.4324, 0.191, 0.5536], ["O", "2i", 0.4489, 0.2289, 0.3752], ["O", "2i", 0.4837, 0.0892, 0.1734]], "relaxed_in": "r²SCAN", "starting_structure": "a calculated one from the Materials Project"}, "ground_state": {"method": "r²SCAN", "program": "dft", "energy_above_hull_meV_per_atom": 7, "magnetic_order": "none"}, "notes_on_the_results": {"notes": ["Without the coupling, neither edge is a threefold level that lies clear of the other bands, so no split-off energy is given."]}, "run_times": {"this_property": ["r²SCAN+SOC single point with band energies (60 atoms, 18 k-points, with a search for the band edges over many further k-points): 2.1 min on 16 vCPUs (AMD EPYC)."]}}